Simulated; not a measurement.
{"formula": "Cs2AgICl6", "space_group": "I4/mmm", "property": "spin–orbit splittings at the band edges", "method": {"name": "r²SCAN with spin–orbit coupling", "program": "dft", "known_error": "In our tests on 11 semiconductors with no atom heavier than tellurium, r²SCAN's split-off energies were typically 5% under the measured ones (in Carrier and Wei, arXiv:cond-mat/0403409), while its gaps are usually too narrow, and its spin splittings have had only one test against measurement (Sakano et al., arXiv:1205.3005)."}, "notes": ["The bands, and so the gap, were made self-consistent with spin–orbit coupling, with no atom moved.", "The crystal has an inversion, which with time reversal keeps every level twofold, so no band's spins are split.", "Coordinates of k are in the reciprocal axes of the conventional cell.", "The remaining notes are on the crystal's structure and ground state.", "The ground state's two gaps alone don't show whether spin–orbit coupling has inverted the bands.", "r²SCAN+rVV10 puts Cu's and Ag's filled d levels too high, so such a compound's gap is typically 1 to 2 eV too narrow, and can close.", "With spin–orbit coupling a gap in r²SCAN+rVV10 is usually too narrow, unless the bands are inverted, so it needn't be nearer the real one than the gap without."], "caution": "Some of these results are doubtful; see the notes after them.", "structure": {"cell": {"a": 7.782, "c": 10.76}, "sites": [["Cs", "4d", 0, 0.5, 0.25], ["Ag", "2a", 0, 0, 0], ["I", "2b", 0, 0, 0.5], ["Cl", "4e", 0, 0, 0.2659], ["Cl", "8h", 0.2154, 0.2154, 0]], "relaxed_in": "r²SCAN+rVV10", "starting_structure": "a calculated one from the Alexandria database"}, "values": {"r²SCAN_gap_without_the_coupling_eV": 0.2, "r²SCAN_gap_with_the_coupling_eV": 0.08, "valence_top_at": "zone-boundary point k = (0.5, 0.5, 0.5)", "conduction_bottom_at": "near k = (0, 0, 0.99)", "valence_spin_splitting_meV": 0, "valence_spin_splitting_coefficient_α_eV_Å": 0, "conduction_spin_splitting_meV": 0, "conduction_spin_splitting_coefficient_α_eV_Å": 0}, "ground_state": {"method": "r²SCAN+rVV10", "program": "dft", "energy_above_hull_meV_per_atom": 59, "magnetic_order": "none"}, "notes_on_the_results": {"notes": ["In so narrow a gap the coupling may have inverted the bands, which this calculation doesn't check.", "Without the coupling, neither edge is a threefold level that lies clear of the other bands, so no split-off energy is given."]}, "run_times": {"this_property": ["r²SCAN single point, 2 runs (10 atoms): 7 s (3×3×3 k-mesh) and 12 s (5×5×5 k-mesh) on 4 vCPUs (Intel Xeon).", "r²SCAN single point with band energies, 3 runs (10 atoms, 75 k-points): from 13 s (bands at 26 k-points) to 33 s (bands at 61 k-points) on 4 vCPUs (Intel Xeon), summing to 64 s.", "r²SCAN+SOC single point with band energies (10 atoms, 75 k-points, with a search for the band edges over many further k-points): 35 s on 16 vCPUs (Intel Xeon).", "Together these used 15 vCPU-minutes."]}}